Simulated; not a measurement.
{"formula": "Rh5AuIn4", "space_group": "P4/mmm", "property": "Mössbauer parameters", "of": {"nucleus": "197Au"}, "method": {"name": "r²SCAN", "program": "dft", "known_error": "Those of linear gold(I) were 11 to 38% too small, and those of square-planar gold(III) up to 1.9 mm/s off, most of all where the measured one is near zero."}, "notes": ["Spin–orbit coupling is left out, which can move the gradients at and beside Au and In. In our tests it moved some heavy elements' by next to nothing, and Bi's in Bi₂Se₃ by over half."], "structure": {"cell": {"a": 3.203, "c": 15.898}, "sites": [["Rh", "1a", 0, 0, 0], ["Rh", "2g", 0, 0, 0.1996], ["Rh", "2g", 0, 0, 0.3972], ["Au", "1d", 0.5, 0.5, 0.5], ["In", "2h", 0.5, 0.5, 0.1014], ["In", "2h", 0.5, 0.5, 0.3049]], "relaxed_in": "r²SCAN", "starting_structure": "a calculated one from the Alexandria database"}, "values": {"sites": {"Au": {"isomer_shift_mm_per_s": null, "quadrupole_splitting_mm_per_s": 0.13, "Vzz_1e21_V_per_m2": 1.19, "asymmetry": 0, "Vzz_axis": "along c (towards a neighbouring In)"}}}, "ground_state": {"method": "r²SCAN", "program": "dft", "energy_above_hull_meV_per_atom": 38, "magnetic_order": "none"}, "notes_on_the_results": {"notes": ["The parameters are for atoms at rest. Velocities are for the γ ray of 77.3 keV. The splitting has the sign of eQVzz, for the ground level's tabulated quadrupole moment Q of +547 mb (Stone, IAEA, INDC(NDS)-0833, 2021).", "At Au the isomer shift comes out as +1.06 mm/s.", "By Löwdin's projections in the DFT code, Au's d orbitals hold 9.68 electrons, and dxy + dx²−y² − (dxz + dyz)/2 − dz² is +0.03, with z along the axis of Vzz. These counts move charge from anions to cations, so they compare only between sites with like neighbours, and to about 0.03 electron. A positive imbalance makes Vzz more positive, but uneven p orbitals, which aren't counted, often outweigh it.", "The isomer shift is against a source in Pt, from the density at the nucleus by a straight line that is fitted to the measured shifts of 12 sites. It misses those by nearly a fifth of their range, so the shift isn't given as a value."]}, "run_times": {"this_property": ["r²SCAN single point with electric field gradients (10 atoms, 2,592 k-points): 50 s on 4 vCPUs (Intel Xeon).", "r²SCAN single point with electric field gradients on a coarser k-mesh as a check (10 atoms, 1,176 k-points): 52 s on 4 vCPUs (Intel Xeon).", "r²SCAN single point (10 atoms, 512 k-points): 24 s on 4 vCPUs (AMD EPYC).", "Together these used 8.4 vCPU-minutes."]}}